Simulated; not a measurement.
{"formula": "NaBaB5O9", "space_group": "P2_1/c", "property": "relaxed structure and formation energy", "method": {"name": "r²SCAN", "program": "dft", "known_error": "On oxides and halides in our tests, it missed measured formation enthalpies by 0.07 eV per atom and volumes by 1% on average. Its competing phases and elements may have used any of our builds. Put on one zero, their energies agreed within 0.13 meV per atom in nine of ten, but about one magnetic run in fifty ended in another state."}, "notes": ["A learned potential took the relaxation's first steps, and DFT finished it. No distortion of lower symmetry was looked for, except any that an order of spins or orbitals brings, so the crystal may be unstable against one.", "The hull is built from a list of measured and predicted phases of these elements, in the same method. Most of those were relaxed by a learned potential and then loosely by DFT, which in a few left the potential's cell as it was.", "A label such as B1 counts that element's sites, in the structure's order.", "The formation energy is relative to bcc Na, bcc Ba, α-rhombohedral B and O₂ molecules.", "Our list of phases has no other structure of this formula, so none was compared.", "The gap in r²SCAN is typically 20 to 30% too narrow, by our tests."], "values": {"formation_energy_eV_per_atom": -2.725, "energy_above_hull_meV_per_atom": 0, "cohesive_energy_eV_per_atom": 6.45, "band_gap_eV": 5.6, "gap_is_direct": true, "least_direct_gap_eV": 5.6, "density_g_per_cm3": 3.18, "volume_Å3_per_atom": 11.7, "magnetic_order": "none", "dimensions_of_bonding": 3, "is_polar": false, "nearest_neighbours_Å": {"B–O": 1.33, "Na–O": 2.45, "Ba–O": 2.63}, "neighbours": {"Na": "8 O (7 at 2.45 to 2.75 and 1 at 3.19 Å) [2 more O at 3.65 to 3.69 Å]", "Ba": "8 O at 2.63 to 2.91 Å [1 more O at 3.69 Å]", "B1 and B4": "4 O at 1.44 to 1.50 Å", "B2, B3 and B5": "3 O at 1.33 to 1.41 Å", "O1": "2 B at 1.36 and 1.47 Å (129° apart), 1 Ba at 2.91 Å and 1 Na at 3.19 Å", "O2 and O4": "2 B at 1.37 to 1.50 Å (121° apart), 1 Ba at 2.73 to 2.78 Å and 1 Na at 2.49 to 2.75 Å", "O3 and O8": "2 B at 1.34 to 1.48 Å (122 to 132° apart) and 1 Na at 2.46 to 2.51 Å", "O5": "2 B at 1.44 Å (118° apart) and 1 Ba at 2.69 Å", "O6": "2 B at 1.38 and 1.46 Å (123° apart) and 2 Na at 2.45 and 2.53 Å", "O7": "1 B at 1.33 Å, 2 Ba at 2.63 and 2.75 Å and 1 Na at 2.65 Å", "O9": "2 B at 1.37 and 1.50 Å (123° apart) and 2 Ba at 2.79 Å"}, "shortest_distances_of_other_pairs_Å": {"Na–B": 2.88, "Ba–B": 3.16, "Na–Na": 3.44, "Na–Ba": 3.88}, "lowest_mixture_of_other_formulas": [{"formula": "Na2B4O7", "space_group": "P-1", "share_of_atoms": 0.406, "formation_energy_eV_per_atom": -2.533, "structure_is_from": "the Materials Project"}, {"formula": "BaB4O7", "space_group": "Pnma", "share_of_atoms": 0.375, "formation_energy_eV_per_atom": -2.807, "structure_is_from": "the Materials Project"}, {"formula": "BaB2O4", "space_group": "P2_1/c", "share_of_atoms": 0.219, "formation_energy_eV_per_atom": -2.903, "structure_is_from": "our own calculations"}], "energy_above_that_mixture_meV_per_atom": -9}, "measured": ["Measured: density 3.232 g/cm³ (calculated from X-ray cell, X-ray diffraction)."], "structure": {"cell": {"a": 6.592, "b": 13.967, "c": 8.42, "beta": 105.07}, "sites": [["Na", "4e", 0.0417, 0.0812, 0.3578], ["Ba", "4e", 0.4151, 0.7154, 0.4431], ["B", "4e", 0.0354, 0.1507, 0.8467], ["B", "4e", 0.0707, 0.2486, 0.6072], ["B", "4e", 0.3092, 0.5554, 0.7543], ["B", "4e", 0.3169, 0.1128, 0.711], ["B", "4e", 0.3979, 0.5561, 0.1492], ["O", "4e", -0.0036, 0.1759, 0.0059], ["O", "4e", 0.0202, 0.7357, 0.7653], ["O", "4e", 0.1004, 0.5682, 0.722], ["O", "4e", 0.2265, 0.1885, 0.5856], ["O", "4e", 0.2518, 0.1258, 0.8597], ["O", "4e", 0.2594, 0.02, 0.6329], ["O", "4e", 0.3306, 0.6457, 0.1277], ["O", "4e", 0.3845, 0.036, 0.3001], ["O", "4e", 0.449, 0.6272, 0.7467]], "relaxed_in": "r²SCAN", "before_relaxation": {"source": "a calculated one from the Materials Project", "space_group": "P2_1/c", "cell": {"a": 6.668, "b": 14.153, "c": 8.516, "beta": 105.17}, "sites": [["Na", "4e", 0.0444, 0.0809, 0.3596], ["Ba", "4e", 0.4129, 0.7177, 0.4377], ["B", "4e", 0.0383, 0.151, 0.8551], ["B", "4e", 0.0755, 0.2474, 0.6152], ["B", "4e", 0.3076, 0.5563, 0.7466], ["B", "4e", 0.3189, 0.1118, 0.7203], ["B", "4e", 0.4022, 0.5547, 0.1514], ["O", "4e", 0.0017, 0.1779, 0.0135], ["O", "4e", 0.0163, 0.7351, 0.7584], ["O", "4e", 0.0998, 0.5696, 0.7116], ["O", "4e", 0.2307, 0.1874, 0.5949], ["O", "4e", 0.2529, 0.1248, 0.8677], ["O", "4e", 0.2622, 0.0197, 0.6415], ["O", "4e", 0.3377, 0.6441, 0.1263], ["O", "4e", 0.3814, 0.0336, 0.3002], ["O", "4e", 0.4481, 0.6265, 0.7354]]}}, "notes_on_the_results": {"notes": ["Through its 8 O, Na shares a face with 1 Ba, edges with 1 Na and 4 B, and corners with 2 Ba and 7 B. Through its 8 O, Ba shares a face with 1 Na, edges with 2 Ba and 3 B, and corners with 2 Na and 8 B. Through its 3 to 4 O, each B shares edges with 0 to 1 Na and 0 to 2 Ba, and corners with 0 to 3 Na, 0 to 3 Ba and 2 to 4 B (B–O–B 118 to 132°).", "The BaB₂O₄ in the mixture lies 8 meV per atom below a measured form, which is in space group R3c (COD 2015570).", "The relaxed crystal is itself among the listed phases, one from the Materials Project, and the Materials Project or the COD lists a sample in its space group.", "No moments survive from a start with parallel spins.", "The band gap is direct, at Γ."]}, "run_times": {"relaxation_and_ground_state": ["The learned potential PET-MAD, first guess at the structure, which DFT may not use (64 atoms): 29 s on 4 vCPUs (Intel Xeon).", "r²SCAN single point, 2 runs (64 atoms): 19 s (12 k-points, spin-polarised) and 26 s (60 k-points) on 16 vCPUs (AMD EPYC).", "r²SCAN relaxation (64 atoms, 12 k-points, 8 steps): 27 s on 16 vCPUs (AMD EPYC).", "r²SCAN single point with band energies, 2 runs (64 atoms, 12 k-points): 19 s (bands at 21 k-points) and 48 s (bands at 80 k-points) on 16 vCPUs (AMD EPYC).", "Together these used 39 vCPU-minutes."]}}